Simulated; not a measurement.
{"material": "amorphous SiO₂/largely crystalline HfO₂ with an oxide layer of 75% Ho and 25% Ba", "family": "dipole layers between amorphous silica and largely crystalline hafnia", "design": {"dopant": "Ba", "codopant": "Ho", "share": 75}, "added_cations_1e14_per_cm2": {"Ba": 1.81, "Ho": 5.44}, "method": "Learned potentials made this structure. NEP89 quenched the two films, and PET-MAD relaxed them, and then, with every mass set to 25 u, melted the middle of the stack at 5000 K, held it at 3200 K for 4.5 ps, cooled it to 1400 K in 9 ps and then to 100 K, and relaxed it. r²SCAN in our DFT code at 500 eV (PAW, Γ point, dipole correction) then relaxed it for up to 12 steps, towards 0.12 eV/Å. Atoms tagged 0 stayed where the potentials put them, and those tagged 2 moved as one body. The undoped stacks' and crystalline oxides' values were calculated beforehand in our DFT code, with the same PAW files. A threshold shift is the vacuum step of a blank, which is the same stack with a layer of HfO₂, less this stack's. The learned potential is poor for open 4f shells, so it melted Y in place of Ho, and only the DFT relaxation tells the two apart. There Ho is trivalent, with its 4f electrons held in the core, so their levels are left out of the gap.", "check_against_measurements": "This method missed its check: for six elements, differences between mean shifts were 0.32 V off, where 0.25 was allowed and predicting no change gives 0.44. That supports a large change's direction, and not its size. The other quantities are unchecked. No measured shift was compared for Ba. No measured shift was compared for Ho.", "limits": "There is no silicon channel, gate metal or fixed charge, and the layer was put at the interface by hand. The potentials have no explicit long-range electrostatics. PET-MAD's energies favour large dipoles more than r²SCAN's do, so it probably exaggerates differences between layers. The slab's free faces can set its gap. The melt's height is fixed by an assumed volume for each oxide, which the added thickness mostly repeats.", "note": "This is one small glass. Its step scatters from glass to glass by 0.6 to 1.2 V, depending on the layer, so only the mean of many is a prediction. A state's shares are as our DFT code divides it among the atoms, and another division would give other shares.", "caution": "Some of these results are doubtful; see the notes after them.", "zero_of_the_shifts": "The blank only adds HfO₂ to HfO₂, which should shift nothing, yet its vacuum step lies 0.26 ± 0.05 V from that of the stack with no layer, for an unknown cause. So the zero of these shifts is unsure by about that much, and those from the blank were mostly more negative than the measured ones.", "threshold_shift_of_all_cells_V": {"mean": -0.553, "standard_error": 0.078, "cells": 128, "mean_from_the_stack_with_no_layer": -0.289}, "r2SCAN": {"vacuum_step_hafnia_less_silica_eV": -1.727, "slab_gap_eV": 4.177, "highest_filled_state_shares": {"O": 0.94, "Si": 0.01, "Hf": 0.0, "Ho": 0.04, "Ba": 0.01}, "lowest_empty_state_shares": {"O": 0.39, "Si": 0.0, "Hf": 0.61, "Ho": 0.0, "Ba": 0.0}, "threshold_shift_V": -0.658, "largest_force_left_eV_per_angstrom": 0.217, "dopants": {"Ba": {"effective_coordination_number": 4.2, "oxygen_bond_angstrom": 2.642, "share_of_its_oxygens_on_Si": 0.67, "share_of_its_oxygens_on_Hf": 0.22}, "Ho": {"effective_coordination_number": 4.88, "oxygen_bond_angstrom": 2.219, "share_of_its_oxygens_on_Si": 0.5, "share_of_its_oxygens_on_Hf": 0.46}}, "Si_O_Si_bridges": 40, "oxygens_on_one_Si": 16, "O_O_bonds": 0}, "structure_from_the_learned_potentials": {"cell_angstrom": [10.5, 10.5, 29.0], "elements": "O Si Si Si O O O Si O O O Si Si O Si O Si Si Si O Si O O Si O O O Si Si O O O O O Si O O Si O O Si O O O O Si O O Si O O O O Si O Si O O O Si Si O O Si O O O O O O O O Hf O O Hf O O O O Hf O O Hf Hf O Hf O O O Hf O Hf O O O O O Hf O Hf O O O Hf O O Hf O O Hf Hf O O Hf O O O O Hf Hf O O O O Hf O Hf O O Hf O O O Hf O O O Hf O Hf O O Hf O Ho O Ho O Ho O Ho O O O O Ho O O O Ba Ba Ho", "tags": "1110001111100100011011100101100111000101100000110010101100000111001000012121221112122112221111122121211122121111212222112211112222121122222211211111111111111111111", "positions_angstrom": [[3.307, 5.936, 11.784], [4.021, 4.519, 11.321], [6.325, 7.477, 9.036], [1.159, 3.825, 5.84], [6.919, 7.622, 5.856], [6.469, 1.469, 6.077], [10.024, 4.188, 9.802], [8.821, 3.608, 10.754], [3.181, 10.334, 14.797], [7.864, 0.449, 11.038], [4.093, 10.261, 11.248], [8.874, 3.632, 6.165], [10.361, 4.846, 8.341], [1.815, 1.546, 13.338], [3.841, 4.795, 5.644], [1.033, 4.197, 7.427], [7.846, 0.888, 6.754], [7.197, 1.228, 9.739], [4.678, 10.064, 9.795], [4.77, 3.497, 5.245], [6.805, 5.727, 11.657], [10.108, 0.939, 9.972], [3.671, 2.792, 14.793], [8.081, 8.376, 6.739], [1.217, 0.791, 8.077], [8.211, 4.854, 11.608], [1.856, 8.238, 7.257], [7.941, 0.047, 16.439], [0.656, 10.393, 9.306], [8.982, 2.022, 6.459], [10.392, 9.069, 8.709], [5.595, 4.646, 11.746], [5.491, 8.645, 9.744], [6.845, 6.717, 12.912], [2.26, 1.358, 6.974], [3.602, 4.779, 7.243], [3.718, 9.927, 8.467], [9.406, 0.912, 11.422], [2.317, 4.683, 5.051], [7.644, 2.804, 9.947], [2.578, 2.967, 13.591], [7.567, 8.204, 8.299], [1.594, 2.268, 5.825], [10.159, 4.002, 5.214], [4.715, 6.122, 5.322], [6.066, 3.047, 6.128], [3.127, 8.19, 13.416], [5.63, 0.904, 9.63], [0.318, 7.854, 7.733], [0.245, 6.421, 8.506], [1.546, 9.815, 10.477], [8.157, 9.908, 6.198], [1.292, 3.853, 13.954], [4.162, 3.597, 8.185], [9.375, 2.515, 11.869], [3.31, 8.774, 14.99], [7.372, 3.883, 5.604], [3.384, 2.216, 7.786], [7.768, 0.681, 8.34], [3.17, 9.232, 7.091], [5.41, 7.195, 6.332], [3.982, 4.1, 9.736], [6.818, 6.491, 10.217], [2.629, 6.571, 13.149], [5.585, 6.609, 7.847], [2.811, 0.039, 6.198], [3.354, 3.354, 12.197], [9.612, 7.793, 6.612], [8.996, 4.578, 7.488], [4.389, 8.449, 6.4], [5.712, 3.369, 7.7], [6.837, 1.272, 16.697], [4.241, 10.463, 23.52], [9.019, 10.322, 17.722], [5.714, 10.464, 22.135], [3.081, 10.465, 19.728], [2.949, 8.721, 23.892], [8.234, 6.962, 21.941], [1.615, 0.072, 18.299], [9.491, 8.799, 19.905], [0.53, 1.86, 18.487], [8.237, 3.463, 21.942], [3.248, 5.91, 14.509], [4.242, 3.464, 23.523], [6.826, 5.216, 22.426], [4.32, 6.594, 17.862], [0.716, 5.197, 18.488], [5.709, 6.965, 22.133], [0.142, 1.713, 23.943], [0.142, 8.715, 23.945], [5.783, 1.681, 18.462], [4.62, 8.187, 15.789], [8.31, 3.287, 19.836], [7.005, 1.713, 20.25], [1.784, 1.734, 20.257], [2.988, 10.465, 21.934], [5.389, 8.712, 23.948], [1.865, 8.72, 20.266], [9.493, 3.463, 23.523], [1.2, 5.346, 16.529], [1.575, 5.218, 22.421], [6.758, 7.174, 18.336], [9.754, 6.565, 18.636], [1.939, 3.373, 18.308], [1.579, 1.716, 22.42], [0.458, 6.967, 22.13], [7.057, 8.685, 20.439], [6.829, 1.714, 22.428], [4.319, 1.642, 19.98], [9.88, 3.716, 18.66], [5.493, 8.771, 17.773], [8.184, 7.138, 19.824], [5.713, 3.465, 22.136], [7.353, 5.216, 20.144], [1.578, 8.716, 22.418], [0.462, 10.466, 22.129], [0.14, 5.215, 23.946], [5.387, 5.215, 23.949], [1.912, 6.97, 18.313], [3.309, 3.421, 19.797], [9.491, 6.964, 23.522], [8.24, 10.458, 21.942], [1.809, 5.213, 20.243], [9.06, 3.66, 14.748], [4.434, 5.192, 19.937], [8.215, 10.352, 19.786], [2.986, 3.466, 21.939], [9.496, 10.462, 23.522], [8.2, 5.216, 23.896], [8.202, 1.716, 23.897], [2.907, 6.419, 16.42], [2.946, 5.22, 23.892], [0.748, 1.775, 16.445], [7.052, 3.414, 18.312], [6.827, 8.714, 22.426], [2.982, 6.974, 21.936], [0.461, 3.466, 22.13], [2.95, 1.717, 23.891], [4.238, 6.966, 23.521], [5.39, 1.714, 23.948], [3.276, 6.955, 19.811], [9.482, 1.517, 19.784], [8.2, 8.714, 23.899], [5.879, 5.16, 18.267], [4.239, 0.28, 17.741], [2.913, 1.424, 16.286], [4.28, 8.716, 19.461], [6.952, 7.124, 15.145], [6.52, 10.24, 18.681], [10.394, 5.329, 14.711], [4.57, 3.371, 18.025], [0.44, 8.668, 18.381], [1.023, 6.636, 13.091], [10.089, 0.055, 12.576], [8.713, 0.46, 15.101], [2.084, 8.158, 15.905], [2.377, 10.21, 12.377], [7.05, 9.131, 16.309], [6.272, 5.38, 16.298], [8.993, 7.02, 14.73], [6.592, 3.2, 14.96], [9.37, 7.985, 12.381], [10.237, 1.895, 14.405]]}, "structure_after_r2SCAN": {"cell_angstrom": [10.5, 10.5, 29.0], "elements": "O Si Si Si O O O Si O O O Si Si O Si O Si Si Si O Si O O Si O O O Si Si O O O O O Si O O Si O O Si O O O O Si O O Si O O O O Si O Si O O O Si Si O O Si O O O O O O O O Hf O O Hf O O O O Hf O O Hf Hf O Hf O O O Hf O Hf O O O O O Hf O Hf O O O Hf O O Hf O O Hf Hf O O Hf O O O O Hf Hf O O O O Hf O Hf O O Hf O O O Hf O O O Hf O Hf O O Hf O Ho O Ho O Ho O Ho O O O O Ho O O O Ba Ba Ho", "tags": "1110001111100100011011100101100111000101100000110010101100000111001000012121221112122112221111122121211122121111212222112211112222121122222211211111111111111111111", "positions_angstrom": [[2.969, 5.75, 11.443], [3.918, 4.429, 11.271], [6.328, 7.469, 9.031], [1.159, 3.825, 5.84], [6.919, 7.622, 5.856], [6.469, 1.469, 6.077], [9.993, 4.194, 9.797], [8.774, 3.598, 10.704], [3.166, 9.895, 14.626], [7.826, 0.46, 11.016], [4.126, 10.227, 11.273], [8.874, 3.632, 6.165], [10.361, 4.846, 8.341], [1.945, 1.307, 13.516], [3.841, 4.795, 5.644], [1.033, 4.197, 7.427], [7.846, 0.888, 6.754], [7.152, 1.232, 9.708], [4.671, 10.041, 9.794], [4.77, 3.497, 5.245], [6.748, 5.701, 11.639], [10.054, 0.931, 9.85], [3.389, 2.898, 14.834], [8.081, 8.376, 6.739], [1.217, 0.791, 8.077], [8.114, 4.764, 11.628], [1.856, 8.238, 7.257], [7.7, -0.385, 15.964], [0.647, 10.39, 9.264], [8.982, 2.022, 6.459], [10.392, 9.069, 8.709], [5.452, 4.715, 11.77], [5.504, 8.638, 9.753], [6.841, 6.648, 12.922], [2.26, 1.358, 6.974], [3.602, 4.779, 7.243], [3.718, 9.927, 8.467], [9.388, 0.906, 11.289], [2.317, 4.683, 5.051], [7.585, 2.809, 9.907], [2.446, 2.874, 13.499], [7.567, 8.204, 8.299], [1.594, 2.268, 5.825], [10.159, 4.002, 5.214], [4.715, 6.122, 5.322], [6.066, 3.047, 6.128], [2.852, 7.915, 13.126], [5.592, 0.901, 9.617], [0.318, 7.854, 7.733], [0.245, 6.421, 8.506], [1.593, 9.892, 10.416], [8.157, 9.908, 6.198], [0.996, 3.556, 13.48], [4.162, 3.597, 8.185], [9.353, 2.483, 11.768], [3.143, 8.326, 14.74], [7.372, 3.883, 5.604], [3.384, 2.216, 7.786], [7.768, 0.681, 8.34], [3.17, 9.232, 7.091], [5.41, 7.195, 6.332], [3.986, 3.986, 9.726], [6.787, 6.452, 10.202], [2.247, 6.364, 12.78], [5.585, 6.609, 7.847], [2.811, 0.039, 6.198], [3.364, 3.204, 12.173], [9.612, 7.793, 6.612], [8.996, 4.578, 7.488], [4.389, 8.449, 6.4], [5.712, 3.369, 7.7], [6.51, 0.754, 16.149], [4.013, 9.802, 23.011], [8.783, 10.053, 17.252], [5.485, 9.803, 21.626], [2.847, 9.815, 19.228], [2.72, 8.059, 23.383], [8.005, 6.301, 21.431], [1.351, -0.602, 17.846], [9.24, 8.169, 19.241], [0.246, 1.152, 18.064], [8.008, 2.802, 21.433], [2.91, 5.553, 14.024], [4.013, 2.802, 23.013], [6.597, 4.555, 21.917], [4.064, 5.843, 17.419], [0.485, 4.491, 17.954], [5.48, 6.303, 21.624], [-0.086, 1.052, 23.434], [-0.087, 8.054, 23.436], [5.552, 1.083, 18.007], [4.426, 7.612, 15.465], [8.086, 2.656, 19.351], [6.774, 1.097, 19.769], [1.552, 1.074, 19.768], [2.759, 9.803, 21.425], [5.161, 8.051, 23.439], [1.626, 8.041, 19.748], [9.265, 2.802, 23.014], [0.942, 4.768, 16.008], [1.346, 4.557, 21.912], [6.573, 6.566, 17.701], [9.552, 5.845, 18.214], [1.718, 2.664, 17.796], [1.35, 1.054, 21.91], [0.229, 6.306, 21.621], [6.826, 8.041, 19.91], [6.6, 1.052, 21.919], [4.083, 0.998, 19.523], [9.652, 3.018, 18.167], [5.265, 8.283, 17.361], [7.944, 6.499, 19.276], [5.485, 2.803, 21.626], [7.103, 4.589, 19.627], [1.349, 8.055, 21.909], [0.234, 9.804, 21.62], [-0.089, 4.554, 23.436], [5.158, 4.554, 23.439], [1.688, 6.269, 17.84], [3.064, 2.77, 19.32], [9.263, 6.303, 23.013], [8.011, 9.796, 21.433], [1.578, 4.526, 19.73], [8.813, 3.284, 14.519], [4.214, 4.517, 19.516], [8.022, 9.746, 19.297], [2.757, 2.805, 21.429], [9.268, 9.8, 23.012], [7.971, 4.555, 23.387], [7.974, 1.055, 23.388], [2.676, 5.818, 15.971], [2.717, 4.559, 23.383], [0.535, 1.193, 16.039], [6.831, 2.758, 17.837], [6.598, 8.053, 21.916], [2.753, 6.312, 21.427], [0.232, 2.805, 21.621], [2.721, 1.056, 23.382], [4.01, 6.305, 23.012], [5.161, 1.052, 23.439], [3.057, 6.259, 19.326], [9.27, 0.903, 19.466], [7.971, 8.052, 23.389], [5.633, 4.476, 17.797], [3.997, -0.359, 17.332], [2.698, 1.122, 15.903], [4.052, 8.043, 18.992], [6.847, 6.546, 15.165], [6.33, 9.686, 18.209], [10.073, 4.981, 14.259], [4.324, 2.728, 17.582], [0.313, 7.96, 17.852], [0.652, 6.47, 12.799], [10.158, 0.089, 12.417], [8.505, -0.036, 14.604], [1.905, 7.673, 15.616], [2.379, 10.053, 12.326], [6.866, 8.674, 15.871], [6.014, 4.656, 15.861], [8.909, 6.667, 14.945], [6.345, 2.661, 14.35], [9.032, 8.29, 12.976], [10.102, 1.626, 14.168]]}, "notes_on_the_results": {"known_limit": "Where our DFT code holds a lanthanide's 4f shell in the core, it uses pslibrary's PAW files with an added f projector. That projector was set by agreement with VASP, so a repeat in VASP isn't wholly independent. "}, "run_times": ["melt and quench of 2 cells with the learned potential PET-MAD, 64 runs (163 atoms): 2,783 to 5,676 s each on 4 vCPUs (AMD EPYC, Intel Xeon).", "r²SCAN relaxation in our DFT code, 128 runs (163 atoms): 131 to 1,271 s each on 16 vCPUs (AMD EPYC, Intel Xeon).", "HSE06 single point in our DFT code, 4 runs (163 atoms): 660 to 1,453 s each on 16 vCPUs (Intel Xeon)."]}